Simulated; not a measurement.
{"formula": "Zn3InAlO6", "space_group": "R3m", "property": "Pockels effect", "method": {"name": "r²SCAN perturbation theory for χ⁽²⁾, the Raman tensors, the Born charges and the vibrations at Γ, in a clamped cell at 0 K and at low optical frequency", "program": "The DFT code, with our own scripts for combining those by Veithen, Gonze and Ghosez's formula", "known_error": "In our tests on ten bulk crystals with gaps over 1.5 eV in r²SCAN, a main entry was typically 16% from the measured one and 0.6 to 1.3 times it, but three or four times off against films of AlN and GaN, and other entries were rougher."}, "notes": ["r is in Voigt's notation, with x along a and z along c. Symmetry gives the entries that aren't listed, and all change sign in the inverted crystal.", "Each largest value is over all polarisations of the light and directions of the field. The field's sense, which isn't given, is the one that makes r positive, and its parts' signs follow that.", "A field E changes the refractive index n by −n³rE/2.", "r²SCAN can make the gap of an oxide of Zn far too narrow and the electrons' response too large, as in our tests it made ZnO's d₃₃ three times what Zu et al. (arXiv:2304.14532) measured.", "The remaining notes are on the crystal's structure and ground state.", "The gap of an oxide of Zn, Cd, In or tetravalent Sn in r²SCAN is often half the real one."], "values": {"largest_r_pm_per_V": 0.89, "largest_n3r_pm_per_V": 6.58, "largest_n3r_over_the_permittivity_along_the_field_pm_per_V": 0.66, "of_the_largest_r": {"light_polarised": "along c", "field": "along c", "electrons_part_pm_per_V": 0.69, "ions_part_pm_per_V": 0.19, "clamped_permittivity_along_the_field": 10.0, "vibrations_that_give_most": [{"frequency_cm-1": 452, "part_pm_per_V": -0.2, "kinetic_energy": "70% on O and 22% on Al"}, {"frequency_cm-1": 271, "part_pm_per_V": 0.13, "kinetic_energy": "57% on Zn, 30% on O and 12% on Al"}, {"frequency_cm-1": 697, "part_pm_per_V": 0.09, "kinetic_energy": "60% on O and 36% on Al"}]}, "r_pm_per_V": {"r33": 0.89, "r22": -0.23, "r13": 0.1, "r51": 0.07}, "electrons_parts_pm_per_V": {"r33": 0.69, "r22": 0.02, "r13": 0.04, "r51": 0.04}, "ions_parts_pm_per_V": {"r33": 0.19, "r22": -0.24, "r13": 0.06, "r51": 0.03}, "refractive_indices_for_light_polarised": {"across c": 1.972, "along c": 1.95}}, "structure": {"cell": {"a": 3.249, "c": 41.285}, "sites": [["Zn", "3a", 0, 0, 0], ["Zn", "3a", 0, 0, 0.1222], ["Zn", "3a", 0, 0, 0.5184], ["In", "3a", 0, 0, 0.2592], ["Al", "3a", 0, 0, 0.3944], ["O", "3a", 0, 0, 0.0612], ["O", "3a", 0, 0, 0.1699], ["O", "3a", 0, 0, 0.349], ["O", "3a", 0, 0, 0.44], ["O", "3a", 0, 0, 0.5659], ["O", "3a", 0, 0, 0.9527]], "relaxed_in": "r²SCAN", "starting_structure": "a calculated one, made by putting other elements into a structure from the Materials Project or the Crystallography Open Database and relaxing it with the learned potential PET-OMat"}, "ground_state": {"method": "r²SCAN", "program": "dft", "energy_above_hull_meV_per_atom": 33, "magnetic_order": "none"}, "notes_on_the_results": {"notes": ["The electrons' response keeps r²SCAN's own gap, which is about 1.9 eV on its k-mesh, though a mesh can miss the band edges. The cell is clamped, as above its acoustic resonances, so the part that a piezoelectric strain adds is left out.", "The product n³r is largest for about the same light and field as r.", "The ratio of n³r to the clamped permittivity along the field is largest for about the same light and field as r."]}, "run_times": {"this_property": ["r²SCAN DFPT Raman tensors and χ⁽²⁾ with their ground state (11 atoms, 100 k-points, 200-point k-mesh for the density and further k-points of its own for the field's response): 2.0 min on 16 vCPUs (AMD EPYC).", "r²SCAN DFPT Γ-point phonons, permittivity and Born charges with their ground state (11 atoms, 169 k-points, further k-points of its own for the field's response): 47 s on 16 vCPUs (AMD EPYC).", "Together these used 44 vCPU-minutes."]}}